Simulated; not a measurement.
{"material": "amorphous SiO₂/largely crystalline HfO₂ with an oxide layer of 50% In and 50% Ti", "family": "dipole layers between amorphous silica and largely crystalline hafnia", "design": {"dopant": "In", "codopant": "Ti", "share": 50}, "added_cations_1e14_per_cm2": {"In": 3.63, "Ti": 3.63}, "method": "Learned potentials made this structure. NEP89 quenched the two films, and PET-MAD relaxed them, and then, with every mass set to 25 u, melted the middle of the stack at 5000 K, held it at 3200 K for 4.5 ps, cooled it to 1400 K in 9 ps and then to 100 K, and relaxed it. r²SCAN at 500 eV (PAW, Γ point, dipole correction) then relaxed it for up to 12 steps, towards 0.12 eV/Å. Atoms tagged 0 stayed where the potentials put them, and those tagged 2 moved as one body. The undoped stacks' and crystalline oxides' values were calculated beforehand in the DFT code, with the same PAW files. A threshold shift is the vacuum step of a blank, which is the same stack with a layer of HfO₂, less this stack's.", "check_against_measurements": "This method missed its check: for six elements, differences between mean shifts were 0.32 V off, where 0.25 was allowed and predicting no change gives 0.44. That supports a large change's direction, and not its size. The other quantities are unchecked. No measured shift was compared for In. Measured with Ti alone, in other stacks: about +0.25 V for 1 nm of its oxide (Maeng et al., Applied Physics Letters 96, 082905, 2010).", "limits": "There is no silicon channel, gate metal or fixed charge, and the layer was put at the interface by hand. The potentials have no explicit long-range electrostatics. PET-MAD's energies favour large dipoles more than r²SCAN's do, so it probably exaggerates differences between layers. The slab's free faces can set its gap. The melt's height is fixed by an assumed volume for each oxide, which the added thickness mostly repeats.", "note": "This is one small glass. Its step scatters from glass to glass by 0.6 to 1.2 V, depending on the layer, so only the mean of many is a prediction. A state's shares are as the DFT code divides it among the atoms, and another division would give other shares.", "zero_of_the_shifts": "The blank only adds HfO₂ to HfO₂, which should shift nothing, yet its vacuum step lies 0.26 ± 0.05 V from that of the stack with no layer, for an unknown cause. So the zero of these shifts is unsure by about that much, and those from the blank were mostly more negative than the measured ones. This layer's mean shift is negative from the blank and positive from the stack with no layer, so the calculation doesn't show which way it moves a threshold.", "threshold_shift_of_all_cells_V": {"mean": -0.048, "standard_error": 0.059, "cells": 126, "mean_from_the_stack_with_no_layer": 0.223}, "r2SCAN": {"vacuum_step_hafnia_less_silica_eV": -1.162, "slab_gap_eV": 2.781, "highest_filled_state_shares": {"O": 0.94, "Si": 0.01, "Hf": 0.04, "In": 0.0, "Ti": 0.01}, "lowest_empty_state_shares": {"O": 0.2, "Si": 0.01, "Hf": 0.0, "In": 0.01, "Ti": 0.78}, "threshold_shift_V": -0.203, "largest_force_left_eV_per_angstrom": 0.082, "dopants": {"In": {"effective_coordination_number": 5.03, "oxygen_bond_angstrom": 2.107, "share_of_its_oxygens_on_Si": 0.33, "share_of_its_oxygens_on_Hf": 0.67}, "Ti": {"effective_coordination_number": 4.65, "oxygen_bond_angstrom": 1.894, "share_of_its_oxygens_on_Si": 0.53, "share_of_its_oxygens_on_Hf": 0.47}}, "Si_O_Si_bridges": 38, "oxygens_on_one_Si": 20, "O_O_bonds": 0}, "structure_from_the_learned_potentials": {"cell_angstrom": [10.5, 10.5, 29.0], "elements": "O O O O O Si Si O Si Si Si Si O O O O O O Si O O O Si O Si Si O Si Si O O O O O O Si O O O O Si O O O O Si Si Si O O O Si Si Si O O O O O O O Si O O O Si O O Si Si O O Hf O O O Hf Hf O O O O Hf O O Hf O O Hf O Hf O O O Hf O O O O O Hf Hf O O O O O O O Hf O O O O O O O Hf Hf Hf Hf O O O O O Hf O O Hf Hf O O Hf Hf O O Hf Hf O Hf Hf O O O O O In In O In Ti O In O O Ti O O Ti O O O O O Ti", "tags": "0001110111010010110000111011001110100011000101001010110000100111100011111221121121211121112222111222211222222112111211222111222222121121121112211111111111111111111111", "positions_angstrom": [[0.65, 7.372, 8.659], [7.923, 1.244, 8.888], [8.606, 9.774, 5.874], [2.763, 3.981, 13.673], [7.165, 1.5, 14.411], [7.545, 6.965, 10.052], [7.054, 9.508, 6.317], [6.574, 8.188, 10.55], [8.735, 2.609, 9.158], [5.698, 5.816, 16.757], [3.577, 5.791, 7.249], [3.361, 2.891, 14.702], [9.646, 9.429, 8.182], [1.666, 3.479, 5.322], [9.068, 7.503, 10.139], [0.365, 2.667, 7.421], [0.524, 5.381, 13.448], [0.138, 9.568, 10.443], [6.63, 6.561, 7.052], [2.725, 1.775, 6.944], [2.504, 6.864, 6.65], [7.392, 6.573, 8.497], [2.02, 5.15, 12.871], [1.446, 0.859, 11.622], [6.729, 8.774, 12.081], [6.426, 0.661, 8.625], [5.447, 0.995, 9.894], [7.342, 4.147, 11.471], [10.016, 9.482, 6.614], [9.395, 3.806, 5.55], [8.403, 3.52, 10.441], [7.18, 5.685, 10.98], [6.404, 7.282, 16.617], [0.58, 0.2, 6.431], [3.359, 8.452, 16.218], [1.262, 1.297, 7.434], [8.175, 3.65, 7.863], [7.003, 2.709, 5.623], [6.056, 3.116, 11.415], [4.223, 6.158, 10.76], [0.353, 3.848, 6.274], [1.536, 0.612, 8.862], [5.041, 6.431, 7.341], [3.9, 3.394, 10.097], [3.737, 4.37, 6.504], [1.854, 8.44, 15.567], [5.783, 1.675, 5.933], [3.136, 2.977, 5.939], [7.692, 4.148, 13.05], [4.432, 2.27, 5.206], [5.093, 1.821, 18.298], [7.929, 3.869, 6.276], [3.281, 4.94, 10.19], [0.614, 0.626, 10.213], [6.676, 9.743, 7.89], [6.801, 7.912, 6.148], [5.627, 1.62, 7.567], [6.175, 0.134, 5.491], [6.437, 10.361, 12.181], [0.434, 5.36, 6.891], [0.163, 8.031, 6.197], [10.135, 8.439, 9.383], [10.078, 1.839, 9.836], [5.573, 7.925, 12.93], [1.724, 9.624, 14.431], [0.928, 6.899, 7.103], [2.892, 5.455, 8.681], [7.207, 5.324, 6.166], [4.834, 2.232, 10.785], [0.099, 6.099, 14.869], [2.035, 4.84, 11.256], [6.344, 4.76, 17.839], [10.21, 3.423, 17.092], [1.584, 0.202, 21.782], [10.329, 8.307, 23.792], [6.73, 6.727, 19.98], [7.098, 8.15, 18.469], [3.332, 1.619, 22.265], [8.791, 9.189, 18.297], [6.696, 4.091, 20.115], [6.833, 0.249, 23.736], [1.958, 0.857, 17.713], [10.33, 6.867, 22.268], [7.565, 0.926, 17.877], [4.448, 6.168, 17.774], [8.398, 5.326, 19.685], [5.08, 7.982, 21.978], [3.34, 9.494, 19.592], [1.617, 0.192, 19.656], [4.967, 2.7, 14.203], [5.081, 9.455, 23.367], [8.592, 5.454, 21.782], [3.331, 0.25, 23.738], [8.578, 7.98, 21.98], [8.544, 0.241, 19.61], [3.29, 1.396, 20.155], [1.47, 6.928, 15.224], [6.827, 8.308, 23.794], [5.081, 2.733, 21.975], [6.832, 5.498, 23.737], [5.081, 4.205, 23.365], [1.754, 5.346, 19.633], [7.387, 9.729, 15.782], [10.334, 5.498, 23.742], [3.331, 5.5, 23.74], [3.332, 8.31, 23.792], [8.592, 0.202, 21.782], [1.583, 5.452, 21.783], [10.333, 0.248, 23.74], [10.394, 7.806, 18.277], [9.668, 0.275, 14.913], [8.581, 2.731, 21.98], [8.856, 3.647, 18.738], [7.864, 2.972, 16.332], [0.487, 9.051, 19.628], [1.58, 7.98, 21.981], [5.326, 9.228, 17.977], [0.966, 0.769, 15.847], [3.33, 6.87, 22.267], [6.829, 6.869, 22.268], [1.581, 9.455, 23.367], [3.427, 6.6, 20.157], [9.845, 1.322, 17.112], [1.156, 3.81, 18.448], [5.086, 0.206, 21.781], [10.333, 3.058, 23.789], [8.582, 9.454, 23.367], [6.829, 3.059, 23.791], [1.584, 2.73, 21.978], [1.584, 4.204, 23.367], [6.909, 2.795, 18.451], [3.333, 3.058, 23.791], [8.626, 6.688, 18.205], [5.078, 5.263, 19.669], [6.83, 1.621, 22.266], [10.329, 6.227, 20.052], [10.31, 1.204, 20.109], [8.584, 4.204, 23.366], [5.077, 0.18, 19.583], [6.943, 1.503, 20.157], [6.774, 3.551, 14.674], [10.332, 1.617, 22.265], [5.082, 5.455, 21.78], [5.718, 5.126, 15.327], [0.765, 8.957, 16.706], [1.64, 6.754, 18.204], [0.861, 2.69, 15.669], [5.381, 9.051, 15.836], [8.854, 8.962, 14.414], [2.926, 6.516, 13.069], [3.096, 2.62, 18.111], [8.243, 0.956, 16.078], [2.619, 1.437, 14.387], [3.419, 7.921, 18.314], [9.378, 7.11, 14.835], [3.502, 3.294, 16.232], [4.027, 7.473, 12.065], [4.159, 1.41, 12.064], [10.203, 5.087, 16.059], [2.668, 0.198, 12.809], [8.195, 8.502, 12.599], [3.48, 4.114, 19.54], [6.845, 9.497, 19.959], [3.203, 9.154, 12.014], [4.724, 10.288, 14.326], [5.659, 0.944, 13.421]]}, "structure_after_r2SCAN": {"cell_angstrom": [10.5, 10.5, 29.0], "elements": "O O O O O Si Si O Si Si Si Si O O O O O O Si O O O Si O Si Si O Si Si O O O O O O Si O O O O Si O O O O Si Si Si O O O Si Si Si O O O O O O O Si O O O Si O O Si Si O O Hf O O O Hf Hf O O O O Hf O O Hf O O Hf O Hf O O O Hf O O O O O Hf Hf O O O O O O O Hf O O O O O O O Hf Hf Hf Hf O O O O O Hf O O Hf Hf O O Hf Hf O O Hf Hf O Hf Hf O O O O O In In O In Ti O In O O Ti O O Ti O O O O O Ti", "tags": "0001110111010010110000111011001110100011000101001010110000100111100011111221121121211121112222111222211222222112111211222111222222121121121112211111111111111111111111", "positions_angstrom": [[0.65, 7.372, 8.659], [7.923, 1.244, 8.888], [8.606, 9.774, 5.874], [2.863, 4.12, 13.492], [7.234, 1.656, 14.274], [7.535, 6.993, 10.04], [7.054, 9.508, 6.317], [6.537, 8.199, 10.549], [8.754, 2.607, 9.137], [5.828, 6.042, 16.498], [3.577, 5.791, 7.249], [3.445, 3.052, 14.549], [9.646, 9.429, 8.182], [1.666, 3.479, 5.322], [9.051, 7.535, 10.126], [0.365, 2.667, 7.421], [0.585, 5.528, 13.363], [0.172, 9.562, 10.443], [6.63, 6.561, 7.052], [2.725, 1.775, 6.944], [2.504, 6.864, 6.65], [7.392, 6.573, 8.497], [2.068, 5.296, 12.765], [1.488, 0.902, 11.579], [6.772, 8.838, 12.056], [6.426, 0.661, 8.625], [5.444, 1.016, 9.872], [7.415, 4.184, 11.41], [10.016, 9.482, 6.614], [9.395, 3.806, 5.55], [8.481, 3.576, 10.389], [7.168, 5.711, 10.95], [6.586, 7.478, 16.343], [0.58, 0.2, 6.431], [3.502, 8.646, 15.96], [1.262, 1.297, 7.434], [8.175, 3.65, 7.863], [7.003, 2.709, 5.623], [6.152, 3.116, 11.37], [4.308, 6.199, 10.706], [0.353, 3.848, 6.274], [1.536, 0.612, 8.862], [5.041, 6.431, 7.341], [3.971, 3.472, 10.069], [3.737, 4.37, 6.504], [1.994, 8.611, 15.353], [5.783, 1.675, 5.933], [3.136, 2.977, 5.939], [7.819, 4.224, 12.966], [4.432, 2.27, 5.206], [5.27, 2.09, 18.028], [7.929, 3.869, 6.276], [3.332, 5.0, 10.17], [0.624, 0.629, 10.21], [6.676, 9.743, 7.89], [6.801, 7.912, 6.148], [5.627, 1.62, 7.567], [6.175, 0.134, 5.491], [6.535, 10.437, 12.092], [0.434, 5.36, 6.891], [0.163, 8.031, 6.197], [10.142, 8.446, 9.381], [10.078, 1.823, 9.826], [5.622, 8.05, 12.972], [1.843, 9.746, 14.168], [0.928, 6.899, 7.103], [2.892, 5.455, 8.681], [7.207, 5.324, 6.166], [4.888, 2.298, 10.722], [0.21, 6.283, 14.774], [2.046, 4.956, 11.167], [6.49, 5.0, 17.579], [10.381, 3.599, 16.926], [1.775, 0.511, 21.506], [10.519, 8.616, 23.516], [6.904, 7.024, 19.703], [7.284, 8.435, 18.18], [3.522, 1.927, 21.99], [9.0, 9.446, 18.065], [6.864, 4.378, 19.862], [7.024, 0.558, 23.461], [2.107, 1.109, 17.463], [10.52, 7.176, 21.993], [7.678, 1.145, 17.644], [4.606, 6.435, 17.518], [8.558, 5.603, 19.421], [5.271, 8.29, 21.702], [3.535, 9.784, 19.337], [1.794, 0.453, 19.401], [5.047, 2.847, 14.072], [5.272, 9.764, 23.091], [8.783, 5.762, 21.507], [3.522, 0.558, 23.462], [8.768, 8.288, 21.705], [8.745, 0.519, 19.338], [3.47, 1.693, 19.876], [1.601, 7.088, 15.086], [7.018, 8.616, 23.519], [5.271, 3.042, 21.699], [7.023, 5.807, 23.462], [5.272, 4.513, 23.09], [1.938, 5.618, 19.375], [7.544, 9.898, 15.613], [10.524, 5.807, 23.466], [3.522, 5.809, 23.464], [3.522, 8.618, 23.517], [8.783, 0.51, 21.507], [1.774, 5.761, 21.507], [10.524, 0.556, 23.464], [10.562, 8.035, 18.042], [9.795, 0.489, 14.683], [8.772, 3.039, 21.704], [9.012, 3.906, 18.516], [8.01, 3.178, 16.138], [0.707, 9.301, 19.355], [1.771, 8.289, 21.706], [5.489, 9.468, 17.7], [1.09, 0.969, 15.632], [3.52, 7.178, 21.991], [7.019, 7.178, 21.993], [1.772, 9.763, 23.092], [3.604, 6.901, 19.887], [9.973, 1.494, 16.933], [1.33, 4.038, 18.249], [5.276, 0.515, 21.506], [10.524, 3.366, 23.514], [8.772, 9.762, 23.092], [7.02, 3.368, 23.515], [1.775, 3.039, 21.702], [1.774, 4.512, 23.091], [7.071, 3.061, 18.216], [3.524, 3.367, 23.516], [8.782, 6.949, 17.94], [5.255, 5.558, 19.41], [7.021, 1.929, 21.991], [10.509, 6.517, 19.766], [10.502, 1.492, 19.837], [8.775, 4.513, 23.091], [5.28, 0.443, 19.298], [7.137, 1.786, 19.895], [6.842, 3.708, 14.557], [10.523, 1.926, 21.99], [5.273, 5.763, 21.505], [5.786, 5.33, 15.079], [0.924, 9.2, 16.462], [1.823, 7.002, 17.935], [0.918, 2.886, 15.413], [5.542, 9.171, 15.551], [9.018, 9.155, 14.245], [2.969, 6.674, 12.936], [3.268, 2.864, 17.924], [8.368, 1.14, 15.88], [2.722, 1.582, 14.276], [3.584, 8.198, 18.065], [9.521, 7.33, 14.773], [3.568, 3.568, 16.043], [4.132, 7.574, 11.96], [4.201, 1.511, 11.988], [10.33, 5.304, 15.984], [2.775, 0.26, 12.703], [8.246, 8.528, 12.52], [3.666, 4.409, 19.302], [7.031, 9.777, 19.676], [3.349, 9.256, 11.835], [4.787, 10.48, 14.169], [5.754, 1.105, 13.268]]}, "run_times": ["melt and quench of 2 cells with the learned potential PET-MAD, 64 runs (166 atoms): 2,006 to 6,057 s each on 4 vCPUs (AMD EPYC, Intel Xeon).", "r²SCAN relaxation, 127 runs (166 atoms): 87 to 971 s each on 16 vCPUs (AMD EPYC, Intel Xeon).", "HSE06 single point, 4 runs (166 atoms): 554 to 1,938 s each on 16 vCPUs (AMD EPYC, Intel Xeon)."]}